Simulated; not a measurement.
{"formula": "RbIrCl6", "space_group": "R-3m", "property": "Mössbauer parameters", "of": {"nucleus": "193Ir"}, "method": {"name": "r²SCAN+rVV10", "program": "dft", "known_error": "These runs use the DFT code's usual PAW data, as the ground state did."}, "notes": ["The hyperfine field rests on the calculated magnetic order, leaves out its orbital and dipolar parts, which can be as large, and isn't given as a value. It has hardly been tested at this nucleus, and may be several times off.", "Spin–orbit coupling is left out, which can move the gradients at and beside Ir. In our tests it moved some heavy elements' by next to nothing, and Bi's in Bi₂Se₃ by over half.", "The gradients are those of the magnetic state, whose order, uneven filling of the orbitals or slight distortion can give a site a gradient or an asymmetry that the structure's symmetry forbids.", "The gradient at Ir depends on how its open d shell is filled, which spin–orbit coupling, left out here, can change. In our tests on four salts of Fe with nearly degenerate d orbitals, the splittings were mostly 1.6 to 3 times too large.", "The remaining notes are on the crystal's structure and ground state.", "Without a U, the gap in r²SCAN+rVV10 of a compound with moments on an open d shell can be several times too narrow.", "r²SCAN+rVV10 can choose the wrong magnetic order, or give one to a crystal that really has none."], "caution": "The crystal's structure or ground state is in some doubt; see the notes after the results.", "structure": {"cell": {"a": 9.279, "c": 8.381}, "sites": [["Rb", "3a", 0, 0, 0], ["Ir", "3b", 0, 0, 0.5], ["Cl", "18h", 0.1164, 0.8836, 0.6598]], "relaxed_in": "r²SCAN+rVV10", "starting_structure": "a calculated one, made by putting other elements into a structure from the Materials Project or the Crystallography Open Database and relaxing it with the learned potential PET-OMat"}, "values": {"sites": {"Ir": {"isomer_shift_mm_per_s": -0.38, "quadrupole_splitting_mm_per_s": -5.09, "Vzz_1e21_V_per_m2": -33.0, "asymmetry": 0, "Vzz_axis": "along c", "contact_hyperfine_field_T": null}}}, "ground_state": {"method": "r²SCAN+rVV10", "program": "dft", "energy_above_hull_meV_per_atom": 35, "magnetic_order": "antiferromagnetic"}, "notes_on_the_results": {"notes": ["The parameters are for atoms at rest. Velocities are for the γ ray of 73 keV. The splitting has the sign of eQVzz, for the ground level's tabulated quadrupole moment Q of +751 mb (Stone, IAEA, INDC(NDS)-0833, 2021).", "At Ir the calculation gives a contact hyperfine field of size 36.9 T.", "By Löwdin's projections in the DFT code, Ir's d orbitals hold 7.22 electrons, and dxy + dx²−y² − (dxz + dyz)/2 − dz² is −0.39, with z along the axis of Vzz. These counts move charge from anions to cations, so they compare only between sites with like neighbours, and to about 0.03 electron. A positive imbalance makes Vzz more positive, but uneven p orbitals, which aren't counted, often outweigh it.", "The isomer shift is against Ir metal, from the density at the nucleus by a straight line that is fitted to the measured shifts of 7 sites. So few sites make the known error itself unsure, and five of them are complex ions, which we calculated in salts of our own choice.", "The remaining notes are on the crystal's structure and ground state.", "The ground state leaves out spin–orbit coupling, which is strong on Ir, and can change or remove the moments, and with them the order and any gap.", "By the formula's charges, its Ir has four 5d electrons, and in an octahedron spin–orbit coupling usually leaves such an ion with no moment (J = 0). So the real crystal may well have no moments on Ir, and no order of them. In our tests K₂OsBr₆ and Ba₂YIrO₆ kept their moments even with the coupling, though both are really non-magnetic (Warzanowski et al., doi:10.1103/PhysRevB.108.125120, 2023; and Hammerath et al., arXiv:1707.06027, 2017).", "A further run with spin–orbit coupling ended with markedly other moments than the ground state's, which may or may not be the coupling's doing."]}, "run_times": {"this_property": ["r²SCAN+rVV10 single point with electric field gradients (16 atoms, 108 k-points, spin-polarised): 81 s on 4 vCPUs (Intel Xeon).", "r²SCAN+rVV10 single point (16 atoms, 108 k-points, spin-polarised): 15 s on 16 vCPUs (Intel Xeon).", "Together these used 9.4 vCPU-minutes."]}}